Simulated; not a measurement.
{"material": "amorphous Hf₂Si₂O₅N₂", "defect": "interstitial Li", "method": "These results are calculated by density functional theory, in the hybrid HSE06 unless a key names another functional. The film is modelled by 6 periodic cells, with no surface, which were chosen from 12 for a low energy, a wide gap and few dangling bonds. First the learned potential PET-MAD-S 1.6 quenched them from the melt at about 70 K/ps, with springs to keep hot anions from pairing. r²SCAN then aged each by keeping whichever of over 100 local disturbances lowered it, and r²SCAN+rVV10 relaxed it to zero stress. Plain r²SCAN then relaxed its atoms once more. Each site is a random hollow of a cell. The film only relaxes about the defect, and isn't melted or annealed with it, so an impurity that was there during growth may be bonded otherwise. The search can move the defect by a bond or more, and to another place at each charge. Our plane-wave PAW DFT code relaxed each charge at fixed volume and spin, first in r²SCAN (500 eV) from distorted starts and from the neighbouring charges' structures, and then in HSE06 (450 eV) from the best of those, at Γ. Spin–orbit coupling and zero-point motion are left out. Charged cells have Kumagai and Oba's correction, and vertical levels that of Gake et al., both in our own code, with the film's dielectric constants from perturbation theory in r²SCAN, at Γ in one to three of its cells.", "known_error": "In our tests, mostly on vacancies, H and main-group guests in oxides and nitrides, a site's thermodynamic level in HSE06 moved by 0.05 eV in VASP at the same structures (root mean square), by 0.2 in a cell four times as large, and by 0.2 with 60% more starts, which moved a mean of six sites by 0.1. Most hardly moved, and a few by 1 eV or more. Those starts moved HSE06's vertical levels by 0.4 eV, and formation energies in both HSE06 and r²SCAN by 0.2, apart from two sites in Si₃N₄. Where we compared them, HSE06's gaps of such cells lay from about 1.5 eV under measured ones (SiO₂ and AlN) to about 1 over (Nb₂O₅), so whether a level near an edge is in a real film's gap isn't settled.", "check_against_measurements": "We found no measured level of an identified defect in an amorphous nitride. In HSE06, eleven vertical levels in amorphous oxides were 0.9 eV from measured absorption, photoemission and detrapping energies (root mean square), which misses our bar of 0.6, though an absorption also has the attraction that these leave out. The error in a change was 1.2 eV, against 2.1 for predicting none. HSE06's thermodynamic levels in two silicate glasses failed against redox potentials in melts: under 80% of pairs were in order, and changes were worse than predicting none. A melt compensates each charge and these cells don't, and the errors follow the defect's charge, by about 1 eV for each unit.", "definitions": "A level is the Fermi level at which two relaxed charges are equal in energy, whatever barrier lies between them. A vertical level keeps the atoms of its first charge, and has no attraction between electron and hole. Each method's edges are its own highest filled and lowest empty levels of the same cell with nothing added. They can be tail states, and they and the film's own traps can lie on the miscoordinated atoms that a fast quench leaves. U is the level at which a charge gains an electron less that at which it loses one. It is given only at sites where every carrier is on or beside the defect, and the spin on the Li changes in both steps with no bond between anions made or broken, so its mean needn't be the difference of the mean levels. A carrier counts as spread if under about half of it lies in a sphere of 15 atoms' volume. So small a cell can't hold a shallow, hydrogen-like state. A state with no unpaired electron is spin-restricted. Each method has its own state of each charge, which is the lowest that it found, except that one with a spread carrier has to be 0.7 eV lower to count, and one with a carrier trapped elsewhere 0.5 eV. Charges that weren't tried can be lower, as the film itself can trap further carriers. A bond is any contact within 0.45 Å of the covalent radii's sum that no third atom bridges at over 80°. Formation energies have the Fermi level at the method's own valence edge, and exchange atoms with bcc Li. They leave out what the glass itself gained, where undoing the defect shows a gain. If the Li held all the change, its formal valence would be the charge. An atom's spin or share is that in its Voronoi cell.", "charges_tried": ["+1", "0"], "site": "5 of 6", "place_angstrom": [6.61, 7.71, 3.05], "the_host_cells_atoms_by_number_of_bonds_in_r2scan": {"Hf": {"4": 2, "5": 2, "6": 10, "7": 6}, "N": {"3": 11, "4": 8, "5": 1}, "O": {"2": 23, "3": 24, "4": 3}, "Si": {"4": 20}}, "structure_before_relaxing_made_from_the_r2scan_host": {"lattice_angstrom": [[10.618, -0.481, -0.106], [-0.513, 11.614, -0.284], [-0.089, -0.256, 11.61]], "positions_angstrom": {"Hf1": [6.09, 10.87, 4.7], "Hf2": [5.88, 0.7, 11.68], "Hf3": [9.76, 3.67, 6.21], "Hf4": [1.76, 4.45, 9.17], "Hf5": [2.47, 8.96, 8.69], "Hf6": [9.91, 1.91, 2.24], "Hf7": [1.46, 0.13, 4.27], "Hf8": [2.86, 9.08, 4.97], "Hf9": [1.27, 7.53, 0.09], "Hf10": [4.61, 1.4, 3.72], "Hf11": [6.99, 8.47, 8.68], "Hf12": [1.08, 6.0, 3.4], "Hf13": [9.9, 6.25, 8.95], "Hf14": [1.81, 0.58, 9.73], "Hf15": [5.32, -0.4, 8.41], "Hf16": [8.43, -0.03, 9.3], "Hf17": [5.89, 6.72, 4.88], "Hf18": [1.42, 6.44, 6.51], "Hf19": [10.07, 9.62, 10.82], "Hf20": [10.38, 9.17, 7.0], "N21": [6.14, 7.63, 6.65], "N22": [10.36, 0.13, 10.39], "N23": [6.43, 0.44, 9.86], "N24": [4.68, 5.22, 5.79], "N25": [2.71, 1.22, 2.49], "N26": [1.7, 9.86, 3.48], "N27": [3.56, 3.17, 3.98], "N28": [1.33, 4.07, 2.5], "N29": [8.08, 9.82, 10.1], "N30": [0.23, 5.09, 7.69], "N31": [3.77, 3.9, 9.77], "N32": [4.62, 10.05, 6.0], "N33": [8.84, 2.13, 9.4], "N34": [4.44, 7.88, 3.98], "N35": [3.41, 7.6, 6.94], "N36": [6.13, 10.68, 0.53], "N37": [3.26, 1.52, 11.28], "N38": [-0.24, 3.24, 0.46], "N39": [10.15, 5.33, 4.83], "N40": [0.63, 1.97, 3.83], "O41": [10.26, 7.29, 3.1], "O42": [2.8, 5.41, 7.72], "O43": [8.35, 2.83, 2.98], "O44": [2.47, 7.1, 2.05], "O45": [5.02, 6.34, 1.87], "O46": [7.47, 2.22, 0.49], "O47": [5.77, 5.27, 11.04], "O48": [8.82, 7.84, 8.15], "O49": [6.4, 3.51, 9.19], "O50": [4.63, 1.17, 7.47], "O51": [4.69, 9.06, 8.51], "O52": [9.15, 0.14, 1.98], "O53": [9.87, 9.94, 2.9], "O54": [4.3, 8.8, 1.39], "O55": [5.83, 2.0, 2.27], "O56": [2.04, 4.97, 5.07], "O57": [7.78, 6.66, 4.2], "O58": [4.47, 3.91, 0.88], "O59": [8.12, 3.71, 7.21], "O60": [2.02, 1.0, 7.81], "O61": [5.23, 5.86, 8.55], "O62": [1.74, 7.43, 4.76], "O63": [2.45, 8.1, 10.43], "O64": [8.56, 4.93, 9.47], "O65": [5.99, 1.1, 5.02], "O66": [6.79, 4.5, 1.77], "O67": [2.13, 4.4, -0.09], "O68": [7.2, 9.95, 3.24], "O69": [10.13, 1.73, 6.39], "O70": [0.36, 5.96, 1.21], "O71": [8.37, 9.26, 0.91], "O72": [1.72, 9.71, 6.63], "O73": [3.01, 10.9, 9.09], "O74": [3.08, 0.7, 5.34], "O75": [7.27, -1.31, 8.09], "O76": [9.26, 10.97, 7.5], "O77": [0.87, 5.91, 10.16], "O78": [10.39, 10.8, 5.43], "O79": [0.55, 10.12, 9.12], "O80": [3.05, 3.07, 6.58], "O81": [-0.44, 8.03, 10.62], "O82": [4.67, 10.92, 3.02], "O83": [0.99, 2.65, 9.65], "O84": [9.69, 7.99, 5.55], "O85": [0.76, 7.8, 7.92], "O86": [1.76, -0.21, 0.22], "O87": [0.51, 9.14, 1.12], "O88": [6.41, 8.04, 10.59], "O89": [8.33, -0.1, 5.69], "O90": [3.76, 11.34, 0.65], "Si91": [7.13, 2.93, 1.91], "Si92": [9.35, 6.81, 4.5], "Si93": [3.2, 1.47, 6.83], "Si94": [5.55, 5.13, 0.95], "Si95": [10.17, 1.83, 10.39], "Si96": [4.04, 7.54, 2.38], "Si97": [8.38, 10.25, 2.23], "Si98": [0.35, 9.21, 2.73], "Si99": [4.81, 8.63, 6.88], "Si100": [9.75, 0.18, 6.35], "Si101": [8.0, 3.52, 8.86], "Si102": [7.07, 9.29, 11.37], "Si103": [0.84, 4.42, 0.93], "Si104": [4.27, 6.06, 7.24], "Si105": [4.78, 10.32, 1.49], "Si106": [3.4, 3.22, 11.27], "Si107": [2.08, 2.71, 3.21], "Si108": [3.43, 4.12, 5.36], "Si109": [5.3, 4.61, 9.61], "Si110": [2.92, 0.67, 0.92], "Li111": [6.61, 7.71, 3.05]}}, "gap_in_hse06_ev": 4.62, "gap_in_r2scan_ev": 3.65, "levels": [{"charges": "+1/0", "above_valence_edge_in_hse06_ev": 3.79, "below_conduction_edge_in_hse06_ev": 0.83, "above_valence_edge_in_r2scan_ev": 3.13, "notes_on_hse06": ["Here a carrier lies mainly on the film's atoms beyond the defect's first neighbours at charge 0, in a trap that the film has anyway or that the defect made."]}], "states_in_hse06": [{"charge": "+1", "unpaired_electrons": 0, "lowest_of_the_charges_tried_at_fermi_levels": "below 3.79 eV", "formation_energy_in_r2scan_ev": -3.37, "correction_included_in_hse06_ev": 0.22, "bonds_of_the_added_Li": "O at 1.97, O at 1.97, O at 1.98, N at 2.40 Å", "other_minima": [{"uncorrected_energy_over_this_in_hse06_ev": 0.15, "unpaired_electrons": 0}], "unpaired_electrons_tried_in_either_method": [0], "starts": {"HSE06": 2, "r²SCAN": 10}, "largest_force_ev_per_angstrom": 0.031, "relaxed_positions_of_atoms_that_moved_over_0.15_angstrom": {"N39": [10.03, 5.24, 4.66], "O43": [8.34, 2.96, 2.89], "Li111": [8.21, 4.91, 3.13]}}, {"charge": "0", "unpaired_electrons": 1, "carriers": "some trapped elsewhere in the film", "lowest_of_the_charges_tried_at_fermi_levels": "above 3.79 eV", "formation_energy_in_r2scan_ev": -0.24, "bonds_of_the_added_Li": "O at 1.96, O at 1.98, O at 2.02 Å", "atoms_with_most_spin": [{"atom": "Hf12", "spin": 0.49, "from_the_added_atom_angstrom": 3.4, "bonds": "O at 2.14, N at 2.15, O at 2.23, O at 2.31, N at 2.32, O at 2.34, O at 2.35 Å"}, {"atom": "Li111", "spin": 0.11}], "other_minima": [{"uncorrected_energy_over_this_in_hse06_ev": 0.17, "unpaired_electrons": 1}], "unpaired_electrons_tried_in_either_method": [1], "starts": {"HSE06": 3, "r²SCAN": 23}, "largest_force_ev_per_angstrom": 0.024, "relaxed_positions_of_atoms_that_moved_over_0.15_angstrom": {"N39": [10.14, 5.4, 5.03], "O43": [8.31, 3.0, 2.91], "O52": [9.08, 0.27, 2.11], "O57": [7.8, 6.48, 4.13], "O71": [8.41, 9.4, 0.87], "O84": [9.52, 8.09, 5.56], "Li111": [8.3, 5.02, 2.89]}}]}